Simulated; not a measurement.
{"title": "Si₃H₈(g) → Si₂H₅* + SiH₃*, at neighbouring atoms of two dimers in one row (bare Si and bare Si) on otherwise H-covered Si(001)-2×1", "sort": "dissociative adsorption", "process": "epitaxy on Si from the vapour, or its doping, pretreatment or contamination", "equation": "Si₃H₈(g) → Si₂H₅* + SiH₃*", "surface": "H-covered Si(001)-2×1: rows of dimers, eight to a cell. Each dangling bond bears H, except at the reacting site. The site is neighbouring atoms of two dimers in one row (Si and Si), which are bare. What it costs to uncover a site isn't counted. In the equation, * marks a group on the surface.", "molecules": ["trisilane"], "series": [{"series": "dissociative adsorption, as the site changes (reaction: Si₃H₈(g) → Si₂H₅* + SiH₃*; crystal: Si; face: (001)-2×1; cover of the other sites: H)", "what_changes": "the site", "here": "at neighbouring atoms of two dimers in one row (bare Si and bare Si)"}, {"series": "dissociative adsorption, as the reaction changes (crystal: Si; face: (001)-2×1; cover of the other sites: H; at neighbouring atoms of two dimers in one row (bare Si and bare Si))", "what_changes": "the reaction", "here": "Si₃H₈(g) → Si₂H₅* + SiH₃*"}, {"series": "dissociative adsorption, as the site's atoms change (reaction: Si₃H₈(g) → Si₂H₅* + SiH₃*; crystal: Si; face: (001)-2×1; cover of the other sites: H; site: neighbouring atoms of two dimers in one row)", "what_changes": "the site's atoms", "here": "at neighbouring atoms of two dimers in one row (bare Si and bare Si)"}], "method": {"slab": "The slab has 7 atomic layers, and was built at the bulk's r²SCAN+rVV10 lattice constants. Its lowest two layers are held, as is the underside's ending of H. The top's reconstruction and cover were chosen, and weren't tested against others. For this record DFT relaxed all but the 64 held atoms of the slab's 158 (Si₁₁₂H₄₆), in a periodic cell of 15.37 by 15.37 Å at 90° (2.36 nm²) that is 27.5 Å high.", "dft": "Plane-wave PAW DFT in our DFT code, with a cutoff of 510 eV (around which the plane waves fade out), the single k-point (0.25, 0.25), Gaussian smearing of 0.02 eV and a dipole correction. Each gas is one molecule in a box, at the same cutoff. Structures were converged on r²SCAN+rVV10's own forces, to 0.03 eV/Å unless a doubt says otherwise, by our optimiser, in which a learned potential only chooses the next point. Each energy is then a single point with a search for lower electronic states, magnetic ones included. The values in HSE06-D3(BJ), rev-vdW-DF2 and RPBE are such single points on r²SCAN+rVV10's structures, and not those methods' own minima or saddles. RPBE has no dispersion term, so can put a state that dispersion binds, as it does a large adsorbed molecule, far too high.", "search": "Paths were searched with the potential PET-MAD (PET-MAD-S 1.6, learned from r²SCAN without spin), with D3(BJ) added. From 2 choices of reacting atoms it relaxed 170 poses with the bonds half made, tried to climb from 23 of them to saddles, and drove the bonds from 10 other starts, and found 14 paths, repeats included. 2 of the lowest paths were then tried in DFT. The record gives one that runs downhill from the gas if there is one, and otherwise the lowest, preferring those without side reactions. Each saddle has a negative curvature in DFT, and was followed down on both sides. A lower path, or another reaction altogether, may exist. Any barrier between the gas and the path's start wasn't searched for in DFT.", "zero_point_terms": "They are harmonic, from the vibrations of 20 atoms at and around the reacting bonds, with all the others held. Each is for r²SCAN+rVV10's own states, and needn't suit a method whose value is between others."}, "known_errors": ["This sort of step missed our check against measurements. Against 3 measured activation energies of hydrides' and HCl's sticking on Si(001) and Ge(001), with zero-point terms added and the lowest of our mechanisms for each, r²SCAN+rVV10 was off by 0.33 eV on average (98% of their mean size), and too low in each. On the same structures the error was 0.26 eV (77%) in HSE06-D3(BJ), 0.21 eV (62%) in rev-vdW-DF2, 0.19 eV (57%) in RPBE. An apparent activation energy of sticking is only a rough measure of the saddle's energy from the gas.", "In 94 random steps of this kind, a second search with two to four times the tries found a path more than 0.1 eV lower, or one with no barrier, in 6, where barriers averaged 1.0 eV. Six slower ones hadn't ended, and neither search can find a mechanism that wasn't among its routes.", "On our structures, mostly of non-metals, VASP's single points repeated 133 of r²SCAN+rVV10's barriers to 0.008 eV on average (1% of their mean size), and 159 reaction energies to 0.012 eV (1%). A finer k-mesh moved such values by under 0.01 eV on average (under 1%), and by 0.17 eV at most.", "Energies are electronic ones, extrapolated to no smearing, with no zero-point, thermal or entropy terms and no spin–orbit coupling. They hold for this slab and coverage, and the slab's size wasn't varied for this case."], "reacting_bonds": {"site_and_mechanism": "Si₂H₅ goes to a surface Si atom and SiH₃ to the other", "bonds_to_form": ["Si159–Si15", "Si160–Si11"], "bonds_to_break": ["Si159–Si160"]}, "outcome": "One saddle was found on the path.", "values": [{"quantity": "barrier", "definition": "The energy of the saddle less that of the path's start.", "eV": {"r²SCAN+rVV10": 0.28, "HSE06-D3(BJ)": 0.31, "rev-vdW-DF2": 0.15, "RPBE": 0.19}, "agreement": "The slab's 3 methods with dispersion span 0.16 eV, or 57% of r²SCAN+rVV10's value.", "zero_point_term_to_add_eV": {"r²SCAN+rVV10": -0.01}}, {"quantity": "saddle's energy from the gas", "definition": "The energy of the saddle less that of the reactants apart. It's negative where the saddle lies below the gas's level.", "eV": {"r²SCAN+rVV10": -0.22, "HSE06-D3(BJ)": -0.47, "rev-vdW-DF2": -0.42, "RPBE": 0.53}, "agreement": "The slab's 3 methods with dispersion agree on the sign, and span 0.25 eV, or 114% of r²SCAN+rVV10's value. RPBE, without dispersion, has the opposite sign to r²SCAN+rVV10.", "zero_point_term_to_add_eV": {"r²SCAN+rVV10": 0.0}}, {"quantity": "reverse barrier", "definition": "The energy of the saddle less that of the path's end.", "eV": {"r²SCAN+rVV10": 2.61, "HSE06-D3(BJ)": 2.65, "rev-vdW-DF2": 2.42, "RPBE": 2.49}, "agreement": "The slab's 3 methods with dispersion span 0.23 eV, or 9% of r²SCAN+rVV10's value.", "zero_point_term_to_add_eV": {"r²SCAN+rVV10": -0.05}}, {"quantity": "largest rise", "definition": "Each method's own largest rise from one state to a later one, between the reactants and the products, among the states that it calculated. In r²SCAN+rVV10 it's from the path's start to the saddle.", "eV": {"r²SCAN+rVV10": 0.28, "HSE06-D3(BJ)": 0.31, "rev-vdW-DF2": 0.15, "RPBE": 0.53}, "agreement": "The slab's 3 methods with dispersion span 0.16 eV, or 57% of r²SCAN+rVV10's value.", "zero_point_term_to_add_eV": {"r²SCAN+rVV10": -0.01}}, {"quantity": "adsorption energy", "definition": "The energy of the path's start less that of the reactants apart. It's negative where the gas binds, before it reacts. Only places near the reacting sites were searched.", "eV": {"r²SCAN+rVV10": -0.5, "HSE06-D3(BJ)": -0.77, "rev-vdW-DF2": -0.56, "RPBE": 0.33}, "agreement": "The slab's 3 methods with dispersion agree on the sign, and span 0.27 eV, or 54% of r²SCAN+rVV10's value. RPBE, without dispersion, has the opposite sign to r²SCAN+rVV10.", "zero_point_term_to_add_eV": {"r²SCAN+rVV10": 0.02}}, {"quantity": "reaction energy", "definition": "The energy of the path's end less that of the reactants apart. It's negative where the step releases energy. The product is the minimum in which this path ends, and may not be the lowest.", "eV": {"r²SCAN+rVV10": -2.83, "HSE06-D3(BJ)": -3.12, "rev-vdW-DF2": -2.84, "RPBE": -1.96}, "agreement": "The slab's 3 methods with dispersion agree on the sign, and span 0.29 eV, or 10% of r²SCAN+rVV10's value. RPBE, without dispersion, has the same sign as r²SCAN+rVV10.", "zero_point_term_to_add_eV": {"r²SCAN+rVV10": 0.06}}], "rate_constants": {"about": "log₁₀ of rates in s⁻¹ over one saddle at one site, by harmonic transition-state theory. Each takes its method's energies, and r²SCAN+rVV10's quantum vibrations of the atoms that the zero-point terms cover, with those under 50 cm⁻¹ raised to that. The spread is that of the methods with dispersion. It isn't the whole error, since tunnelling, other paths, anharmonic motion and the other atoms' entropy are left out. None is given where a barrier is too low for the theory, or from a molecule that the method binds by under 3kT. They haven't been checked against measurements, and aren't rates of growth or etching.", "tables": [{"of": "From the gas over the saddle. It's for a free site and an ideal gas at 1 Torr, and holds while adsorbed molecules mostly desorb again. None is given where they would mostly fill the site.", "rates": [{"celsius": 400, "log10_per_second": {"r²SCAN+rVV10": 1.8, "HSE06-D3(BJ)": 3.7, "rev-vdW-DF2": 3.3, "RPBE": -3.8}, "spread_in_decades": 1.9}, {"celsius": 600, "log10_per_second": {"r²SCAN+rVV10": 1.6, "HSE06-D3(BJ)": 3.1, "rev-vdW-DF2": 2.8, "RPBE": -2.7}, "spread_in_decades": 1.5}, {"celsius": 800, "log10_per_second": {"r²SCAN+rVV10": 1.6, "HSE06-D3(BJ)": 2.7, "rev-vdW-DF2": 2.5, "RPBE": -1.9}, "spread_in_decades": 1.1}, {"celsius": 1000, "log10_per_second": {"r²SCAN+rVV10": 1.5, "HSE06-D3(BJ)": 2.5, "rev-vdW-DF2": 2.3, "RPBE": -1.4}, "spread_in_decades": 1.0}]}, {"of": "From the path's start over the saddle. The molecule can desorb instead, so this doesn't rank gases by how readily they react.", "rates": [{"celsius": 400, "log10_per_second": {"r²SCAN+rVV10": 9.9, "HSE06-D3(BJ)": 9.8, "rev-vdW-DF2": 11.0, "RPBE": null}, "spread_in_decades": 1.2}, {"celsius": 600, "log10_per_second": {"r²SCAN+rVV10": 10.4, "HSE06-D3(BJ)": 10.3, "rev-vdW-DF2": 11.2, "RPBE": null}, "spread_in_decades": 0.9}, {"celsius": 800, "log10_per_second": {"r²SCAN+rVV10": 10.7, "HSE06-D3(BJ)": 10.6, "rev-vdW-DF2": 11.4, "RPBE": null}, "spread_in_decades": 0.8}, {"celsius": 1000, "log10_per_second": {"r²SCAN+rVV10": 10.9, "HSE06-D3(BJ)": 10.8, "rev-vdW-DF2": 11.5, "RPBE": null}, "spread_in_decades": 0.7}]}, {"of": "Backwards from the path's end over the saddle.", "rates": [{"celsius": 400, "log10_per_second": {"r²SCAN+rVV10": -6.3, "HSE06-D3(BJ)": -6.6, "rev-vdW-DF2": -4.9, "RPBE": -5.4}, "spread_in_decades": 1.7}, {"celsius": 600, "log10_per_second": {"r²SCAN+rVV10": -1.9, "HSE06-D3(BJ)": -2.1, "rev-vdW-DF2": -0.7, "RPBE": -1.1}, "spread_in_decades": 1.4}, {"celsius": 800, "log10_per_second": {"r²SCAN+rVV10": 0.9, "HSE06-D3(BJ)": 0.8, "rev-vdW-DF2": 1.8, "RPBE": 1.5}, "spread_in_decades": 1.0}, {"celsius": 1000, "log10_per_second": {"r²SCAN+rVV10": 2.9, "HSE06-D3(BJ)": 2.7, "rev-vdW-DF2": 3.6, "RPBE": 3.3}, "spread_in_decades": 0.9}]}]}, "notes": ["HSE06-D3(BJ)'s values are less sure, since the program warned of the saddle (dispersion reference change)."], "states": {"about": "All of these are r²SCAN+rVV10's, unless a key names another method. An atom's number is its place in the cell, and a bonded neighbour is any atom within about 1.3 times the sum of the covalent radii, which at a saddle can be a mere contact. Energies count from the surface before the step, with any arriving gas far away. An imaginary wavenumber is from DFT's curvature along a direction that the optimiser's model gave, so its size is a lower limit. Stiff vibrations are the harmonic ones above 1300 cm⁻¹, of the atoms around the reacting bonds alone. Bader's charges are left out where their basins were doubtful, and on a slab with covalent bonds between like atoms, where their signs can mislead. Löwdin's are on another scale, and are too positive by the electrons that their orbitals miss, as their mean shows. Atoms' moments are Hirshfeld's. A slab's gap and edges are those of the whole thin slab at its k-points, surface states and underside included, so they aren't the material's own. Those points omit Γ, so they can overstate even the slab's gap, and serve only to compare states. Where a molecule has no bound empty level, its LUMO is a state of its box. The dipole is the whole cell's, and is positive where its positive end is on top.", "in_order": [{"state": "the surface before the step", "is": "a minimum", "stiff_vibrations_per_cm": [2157, 2160], "bonded_neighbours_Å": {"Si11": "Si27 2.34, Si23 2.34, Si12 2.40", "Si15": "Si31 2.34, Si27 2.34, Si16 2.40"}, "loewdin_charges_e": {"Si11": 0.03, "Si15": 0.02, "mean of all atoms": 0.04}, "moments_muB": {"cell": 0.0, "Si15": -0.57, "Si11": 0.57}, "gap_eV": {"r²SCAN+rVV10": 1.24, "HSE06-D3(BJ)": 1.55}, "band_edges_from_the_vacuum_eV": {"r²SCAN+rVV10": {"highest_filled": -5.13, "lowest_empty": -3.89}, "HSE06-D3(BJ)": {"highest_filled": -5.3, "lowest_empty": -3.74}}, "dipole_e_Å": 0.19}, {"state": "the arriving gas", "is": "a molecule of Si₃H₈", "lengths_Å": {"Si159–Si160": 2.34}, "stiff_vibrations_per_cm": [2191, 2198, 2209, 2213, 2217, 2218, 2220, 2222], "bonded_neighbours_Å": {"Si159": "H169 1.49, H168 1.49, Si160 2.34, Si164 2.34", "Si160": "H161 1.48, H163 1.49, H162 1.49, Si159 2.34"}, "loewdin_charges_e": {"Si159": 0.24, "Si160": 0.4, "mean of all atoms": 0.05}, "homo_lumo_gap_eV": {"r²SCAN+rVV10": 6.35, "HSE06-D3(BJ)": 6.88}}, {"state": "the path's start", "is": "a minimum", "energy_eV": -0.5, "lengths_Å": {"Si159–Si15": 4.2, "Si160–Si11": 3.43, "Si159–Si160": 2.34}, "bonded_neighbours_Å": {"Si11": "Si27 2.33, Si23 2.34, Si12 2.39", "Si15": "Si27 2.34, Si31 2.34, Si16 2.40", "Si159": "H168 1.49, H169 1.49, Si164 2.34, Si160 2.34", "Si160": "H162 1.49, H161 1.49, H163 1.49, Si159 2.34"}, "loewdin_charges_e": {"Si11": 0.02, "Si15": 0.02, "Si159": 0.22, "Si160": 0.37, "mean of all atoms": 0.04}, "moments_muB": {"cell": 0.0, "Si15": -0.53, "Si11": 0.44}, "gap_eV": {"r²SCAN+rVV10": 1.18, "HSE06-D3(BJ)": 1.48}, "dipole_e_Å": 0.17}, {"state": "the saddle", "is": "a saddle", "energy_eV": -0.22, "lengths_Å": {"Si159–Si15": 2.89, "Si160–Si11": 3.06, "Si159–Si160": 2.36}, "angles_deg": {"Si160–Si159–Si15": 87, "Si159–Si160–Si11": 78}, "imaginary_wavenumber_per_cm": 163, "bonded_neighbours_Å": {"Si11": "Si27 2.33, Si23 2.36, Si12 2.41", "Si15": "Si27 2.33, Si31 2.37, Si16 2.41, Si159 2.89", "Si159": "H168 1.48, H169 1.49, Si160 2.36, Si164 2.38, Si15 2.89", "Si160": "H161 1.49, H162 1.49, H163 1.50, Si159 2.36"}, "loewdin_charges_e": {"Si11": -0.02, "Si15": 0.02, "Si159": 0.22, "Si160": 0.37, "mean of all atoms": 0.04}, "moments_muB": {"cell": 0.0, "Si11": 0.13, "Si15": -0.12}, "gap_eV": {"r²SCAN+rVV10": 0.95, "HSE06-D3(BJ)": 1.28}, "dipole_e_Å": 0.15}, {"state": "the path's end", "is": "a minimum", "energy_eV": -2.83, "lengths_Å": {"Si159–Si15": 2.34, "Si160–Si11": 2.35, "Si159–Si160": 4.31}, "bonded_neighbours_Å": {"Si11": "Si160 2.35, Si23 2.36, Si27 2.36, Si12 2.41", "Si15": "Si159 2.34, Si31 2.36, Si27 2.36, Si16 2.41", "Si159": "H169 1.49, H168 1.49, Si164 2.34, Si15 2.34", "Si160": "H162 1.49, H163 1.49, H161 1.49, Si11 2.35"}, "loewdin_charges_e": {"Si11": -0.01, "Si15": 0.01, "Si159": 0.25, "Si160": 0.4, "mean of all atoms": 0.04}, "gap_eV": {"r²SCAN+rVV10": 1.97, "HSE06-D3(BJ)": 2.43}, "dipole_e_Å": 0.21}]}, "structures": {"about": "Positions in Å of the reacting groups and the atoms that hold them, with the vacuum along +z. The slab is periodic in its plane, so two bonded atoms may be printed a cell apart. The minima and saddles are r²SCAN+rVV10's.", "the path's start": "Si11 8.45 7.69 14.90; Si12 10.84 7.69 14.96; Si15 8.42 11.54 14.95; Si16 10.82 11.54 14.99; Si23 7.79 5.75 13.76; Si27 7.77 9.62 13.78; Si31 7.79 13.46 13.76; Si159 8.43 8.81 18.15; Si160 6.24 8.43 17.41; H161 5.87 9.34 16.28; H162 6.06 7.02 16.96; H163 5.27 8.68 18.52; Si164 9.45 6.76 18.63; H165 10.86 6.92 19.05; H166 8.70 6.11 19.74; H167 9.40 5.86 17.45; H168 9.21 9.61 17.16; H169 8.38 9.61 19.41", "the saddle": "Si11 8.40 7.75 14.97; Si12 10.81 7.68 14.98; Si15 8.43 11.45 14.95; Si16 10.84 11.55 14.95; Si23 7.78 5.79 13.80; Si27 7.80 9.60 13.69; Si31 7.78 13.43 13.82; Si159 8.56 10.07 17.49; Si160 6.49 9.08 16.94; H161 5.82 9.34 15.64; H162 6.26 7.71 17.45; H163 5.75 9.96 17.92; Si164 8.71 8.63 19.38; H165 9.85 9.05 20.23; H166 7.47 8.63 20.20; H167 8.96 7.25 18.87; H168 9.83 9.68 16.83; H169 8.60 11.42 18.13", "the path's end": "Si11 8.38 7.67 15.00; Si12 10.80 7.68 15.00; Si15 8.39 11.54 15.01; Si16 10.81 11.54 14.98; Si23 7.81 5.76 13.73; Si27 7.79 9.61 13.79; Si31 7.80 13.46 13.76; Si159 7.65 11.63 17.22; Si160 7.34 7.33 17.07; H161 6.14 6.48 16.84; H162 8.25 6.62 18.01; H163 6.89 8.60 17.71; Si164 9.10 10.41 18.60; H165 10.23 11.27 19.00; H166 8.42 9.90 19.82; H167 9.65 9.25 17.84; H168 7.66 13.05 17.67; H169 6.24 11.14 17.32"}, "run_times": ["relaxations with the learned potential PET-MAD and D3(BJ) (158 atoms): 51 s on 8 vCPUs (AMD EPYC).", "r²SCAN+rVV10 relaxation in our DFT code, with the learned potential PET-MAD choosing the steps, 8 runs (158 to 169 atoms): 43 to 652 s each on 16 vCPUs (AMD EPYC, Intel Xeon).", "r²SCAN+rVV10 single point in our DFT code, with a search for lower electronic states, 11 runs (158 to 169 atoms): 183 to 1,299 s each on 16 vCPUs (AMD EPYC, Intel Xeon, Intel Xeon 6975P-C).", "search for the step's paths with the learned potential PET-MAD and D3(BJ) (169 atoms): 3,696 s on 16 vCPUs (AMD EPYC).", "r²SCAN+rVV10 relaxation of a molecule in our DFT code, with the learned potential PET-MAD choosing the steps (11 atoms): 22 s on 8 vCPUs (AMD EPYC).", "r²SCAN+rVV10 single point of a molecule in our DFT code, with a search for lower electronic states (11 atoms): 31 s on 8 vCPUs (AMD EPYC).", "r²SCAN+rVV10 search for saddles and their ends in our DFT code, with the learned potential PET-MAD choosing the steps (169 atoms): 5,614 s on 16 vCPUs (Intel Xeon).", "rev-vdW-DF2 single point of a molecule in our DFT code, with a search for lower electronic states (11 atoms): 13 s on 8 vCPUs (AMD EPYC).", "RPBE single point of a molecule in our DFT code, with a search for lower electronic states (11 atoms): 8 s on 8 vCPUs (AMD EPYC).", "HSE06-D3(BJ) single point of a molecule in our DFT code, with a search for lower electronic states (11 atoms): 28 s on 8 vCPUs (AMD EPYC).", "rev-vdW-DF2 single point in our DFT code, with a search for lower electronic states (158 atoms): 150 s on 16 vCPUs (AMD EPYC).", "RPBE single point in our DFT code, with a search for lower electronic states (158 atoms): 111 s on 16 vCPUs (AMD EPYC).", "HSE06-D3(BJ) single point in our DFT code, with a search for lower electronic states (158 atoms): 21 s on one H200.", "rev-vdW-DF2 single points on 3 structures in our DFT code, with a search for lower electronic states (169 atoms): 934 s on 16 vCPUs (Intel Xeon).", "RPBE single points on 3 structures in our DFT code, with a search for lower electronic states (169 atoms): 365 s on 16 vCPUs (AMD EPYC).", "HSE06-D3(BJ) single points on 3 structures in our DFT code, with a search for lower electronic states (169 atoms): 78 s on one H100.", "r²SCAN+rVV10 force constants by finite differences in our DFT code, 4 runs (158 to 169 atoms): 1,741 to 4,914 s each on 16 vCPUs (AMD EPYC).", "r²SCAN+rVV10 force constants by finite differences in our DFT code (11 atoms): 328 s on 8 vCPUs (AMD EPYC)."]}